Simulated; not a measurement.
{"formula": "FeAl5", "space_group": "Pmma", "property": "magnetic moments under pressure", "method": {"name": "r²SCAN, from cells of slightly less and more volume with the shape and atoms relaxed, at 0 K", "program": "dft", "known_error": "In our tests of r²SCAN on three strongly magnetic metals, the net moment's fall with pressure was within 12% of the measured one in two of them, but three times too small in YFe₂, and in 29 crystals whose d ln m/d ln V was 1 or more, another meta-GGA found no magnetic order in half, and typically differed by a factor of two in the rest."}, "notes": ["The remaining notes are on the crystal's structure and ground state.", "r²SCAN puts the magnetic metals Cr, Fe and Co too low in energy beside many of their compounds, so one that has been made can seem unstable, most of all where that element is among its competing phases.", "r²SCAN can give a metal moments that are too large, or that the real one lacks, and can choose the wrong order."], "caution": "The crystal's structure or ground state is in some doubt; see the notes after the results.", "values": {"log_moment_slope_with_log_volume": 5.3, "hydrostatic_bulk_modulus_GPa": 77.7}, "structure": {"cell": {"a": 8.212, "b": 3.192, "c": 6.895}, "sites": [["Fe", "2e", 0.25, 0, 0.1886], ["Al", "2a", 0, 0, 0], ["Al", "2e", 0.25, 0, 0.5506], ["Al", "2f", 0.25, 0.5, 0.9035], ["Al", "4j", 0.0465, 0.5, 0.3143]], "relaxed_in": "r²SCAN", "starting_structure": "a calculated one from the Alexandria database"}, "ground_state": {"method": "r²SCAN", "program": "dft", "energy_above_hull_meV_per_atom": 84, "magnetic_order": "antiferromagnetic"}, "notes_on_the_results": {"notes": ["With 2% less and more volume (steps of 0.02 in ln V), and the shape and atoms relaxed, in the same magnetic order, the pressure changes by +1.56 and −1.55 GPa, which is a bulk modulus of 77.7 GPa. Each 1% of volume changes a by 0.06%, b by 0.92% and c by 0.02%.", "The integral of the spin density's size, which is 0.23 μB per atom, changes by −11.76% when squeezed and by +9.43% when stretched, so d ln m/d ln V is 5.30.", "The remaining notes are on the crystal's structure and ground state.", "Another structure of this formula, one from Alexandria in space group I4/mcm, lies 31 meV per atom below the crystal."]}, "run_times": {"this_property": ["r²SCAN relaxation in a fixed cell, 8 runs (12 atoms, 480 k-points, spin-polarised): from 22 s (1 step) to 59 s (4 steps) on 16 vCPUs, summing to 4.5 min."]}}